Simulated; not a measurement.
{"formula": "Ba2Mg3In4Al", "space_group": "P-4m2", "property": "orbital make-up of the electronic states", "method": {"name": "r²SCAN, with Löwdin's projections of the states", "program": "our DFT code", "known_error": "In our tests on 61 crystals, our DFT code and VASP agreed within 0.05 eV on a centre and 1 point on a share nine times in ten, but another choice of orbitals often changes a share by 10 to 60% of itself, and typically moves a centre by 0.1 eV, or by 0.3 for an early metal's d and 0.7 for a metal's p."}, "notes": ["Our DFT code projects the states on free atoms' orbitals, made orthogonal by Löwdin's method, and our own script averages over energy, so counts and shares are approximate.", "A shell's centre is the mean energy of the middle 80% of its filled states, over all its element's atoms, and its marks are the means around their 10% and 90% points. Its count includes its share of the bonds, so a formally empty shell has one too.", "Energies are from the Fermi level, and states are counted down to −17 eV. A shell may have gaps between its marks, so its centre is a mean and needn't be a level. Weight in a distant band can pull a mark far out, and the centre too.", "Densities of states are of both spins, and are converged to about 5%, except beside narrow peaks and in dips. Those at the Fermi level are averaged over about 0.1 eV, so beside a steep edge they take in its tail.", "The rest of the states lies in shells that aren't named, such as most elements' outer s, or in no orbital, as between the atoms. Most metals' empty p shells aren't projected on, so their neighbours' counts and shares take in part of that weight.", "The empty d shell of Ba is projected on for the shares, and not for the counts.", "The d shell of Ba is wide enough to take in part of the neighbours' states, so its weight at the Fermi level can be too high.", "These states are calculated without spin–orbit coupling, which would split Ba 5p and In 5p."], "values": {"filled_shells": {"Ba 5p": {"electrons_per_atom": 6.0, "centre_eV": -13.8, "lower_mark_eV": -13.9, "upper_mark_eV": -13.7}, "In 5s": {"electrons_per_atom": 1.4, "centre_eV": -5.36, "lower_mark_eV": -7.4, "upper_mark_eV": -2.2}, "In 5p": {"electrons_per_atom": 3.0, "centre_eV": -1.8, "lower_mark_eV": -5.2, "upper_mark_eV": -0.4}, "Al 3p": {"electrons_per_atom": 2.4, "centre_eV": -2.67, "lower_mark_eV": -6.3, "upper_mark_eV": -0.7}}, "states_at_the_fermi_level_per_eV_per_atom": 0.39, "mean_states_per_eV_per_atom_in_ranges_from_the_fermi_level": {"−1.5 to 0 eV": 0.57, "−0.3 to 0 eV": 0.44, "0 to 0.3 eV": 0.41, "0 to 1.5 eV": 0.31}, "shares_at_the_fermi_level_percent": {"In 5p": 56, "Ba 5d": 27, "Al 3p": 4, "In 5s": 4, "the rest": 9}, "states_at_the_fermi_level_per_eV_per_atom_of_its_element": {"Ba 5d": 0.53, "In 5s": 0.035, "In 5p": 0.55, "Al 3p": 0.16}}, "structure": {"cell": {"a": 4.791, "c": 12.495}, "sites": [["Ba", "2g", 0, 0.5, 0.2427], ["Mg", "1a", 0, 0, 0], ["Mg", "2g", 0, 0.5, 0.6379], ["In", "1c", 0.5, 0.5, 0.5], ["In", "1d", 0, 0, 0.5], ["In", "2g", 0, 0.5, 0.8691], ["Al", "1b", 0.5, 0.5, 0]], "relaxed_in": "r²SCAN", "starting_structure": "a calculated one from the Alexandria database"}, "ground_state": {"method": "r²SCAN", "program": "our DFT code", "energy_above_hull_meV_per_atom": 43, "magnetic_order": "none"}, "notes_on_the_results": {"notes": ["Within 1.5 eV of the Fermi level the density of states, per eV and atom and averaged over about 0.1 eV, is highest (0.79) at −0.80 eV. It stays above half of that from −1.93 to −0.03 eV, which reaches beyond those 1.5 eV. Within 1.5 eV of the Fermi level it is lowest (0.18) at +0.60 eV."]}, "run_times": {"this_property": ["Our DFT code, r²SCAN single point with density of states, 2 runs (10 atoms, 192 k-points, 1,176-point k-mesh for the density of states): 33 to 42 s each on 16 vCPUs (AMD EPYC).", "Of these, the runs added for the analysis of the shells (methods run: r²SCAN) used 8.8 vCPU-minutes.", "Of these, the runs added for the analysis of the Fermi level (methods run: r²SCAN) used 11 vCPU-minutes.", "A calculation may also rest on runs that weren't added for it."]}}